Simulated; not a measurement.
{"formula": "CsTaSe3", "space_group": "P6_3mc", "property": "electric field gradients and quadrupole couplings", "method": {"name": "r²SCAN+rVV10", "program": "dft", "known_error": "In our tests on 74 crystals, 83 quadrupole couplings of various elements lay typically 10% from the measured ones, and within 25% four times in five, though small ones can be far off."}, "notes": ["The gradients are for atoms at rest. Vzz is the tensor's principal value of largest size. A coupling is the size of eQVzz/h, for the isotope's tabulated quadrupole moment Q (Stone, IAEA, INDC(NDS)-0833, 2021).", "Spin–orbit coupling is left out, which can move the gradients at and beside Ta. In our tests it moved some heavy elements' by next to nothing, and Bi's in Bi₂Se₃ by over half."], "caution": "The crystal's structure or ground state is in some doubt; see the notes after the results.", "structure": {"cell": {"a": 7.535, "c": 6.129}, "sites": [["Cs", "2b", "1/3", "2/3", 0], ["Ta", "2a", 0, 0, 0.2054], ["Se", "6c", 0.1605, 0.8395, 0.4973]], "relaxed_in": "r²SCAN+rVV10", "starting_structure": "a calculated one from the Materials Project"}, "values": {"sites": {"Cs": {"Vzz_1e21_V_per_m2": 3.47, "asymmetry": 0.0, "Vzz_axis": "along c", "isotope": "133Cs", "quadrupole_coupling_size_MHz": 0.288, "highest_NQR_line_MHz": 0.062}, "Ta": {"Vzz_1e21_V_per_m2": -6.95, "asymmetry": 0.0, "isotope": "181Ta", "quadrupole_coupling_size_MHz": 533, "highest_NQR_line_MHz": 114}, "Se": {"Vzz_1e21_V_per_m2": 14.6, "asymmetry": 0.68}}}, "ground_state": {"method": "r²SCAN+rVV10", "program": "dft", "energy_above_hull_meV_per_atom": 5, "magnetic_order": "none"}, "notes_on_the_results": {"notes": ["The remaining notes are on the crystal's structure and ground state.", "The crystal lies 5 meV per atom above another structure of this formula, one from the Materials Project in space group Pnma.", "In r²SCAN+rVV10, a gap as narrow as this crystal's is often half the real one, or less."]}, "run_times": {"this_property": ["r²SCAN+rVV10 single point with electric field gradients (10 atoms, 150 k-points): 16 s on 4 vCPUs (Intel Xeon)."]}}